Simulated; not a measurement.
{"material": "amorphous SiO₂/largely crystalline HfO₂ with an oxide layer of 50% Ge and 50% Y", "family": "dipole layers between amorphous silica and largely crystalline hafnia", "design": {"dopant": "Y", "codopant": "Ge", "share": 50}, "added_cations_1e14_per_cm2": {"Ge": 3.63, "Y": 3.63}, "method": "Learned potentials made this structure. NEP89 quenched the two films, and PET-MAD relaxed them, and then, with every mass set to 25 u, melted the middle of the stack at 5000 K, held it at 3200 K for 4.5 ps, cooled it to 1400 K in 9 ps and then to 100 K, and relaxed it. r²SCAN at 500 eV (PAW, Γ point, dipole correction) then relaxed it for up to 12 steps, towards 0.12 eV/Å. Atoms tagged 0 stayed where the potentials put them, and those tagged 2 moved as one body. The undoped stacks' and crystalline oxides' values were calculated beforehand in the DFT code, with the same PAW files. A threshold shift is the vacuum step of a blank, which is the same stack with a layer of HfO₂, less this stack's.", "check_against_measurements": "This method missed its check: for six elements, differences between mean shifts were 0.32 V off, where 0.25 was allowed and predicting no change gives 0.44. That supports a large change's direction, and not its size. The other quantities are unchecked. No measured shift was compared for Ge. Measured with Y alone, in other stacks: −0.14 V for 0.1 nm of its oxide, and −0.22 V for 0.7 nm (Zheng et al., IEEE Transactions on Electron Devices, 2022).", "limits": "There is no silicon channel, gate metal or fixed charge, and the layer was put at the interface by hand. The potentials have no explicit long-range electrostatics. PET-MAD's energies favour large dipoles more than r²SCAN's do, so it probably exaggerates differences between layers. The slab's free faces can set its gap. The melt's height is fixed by an assumed volume for each oxide, which the added thickness mostly repeats.", "note": "This is one small glass. Its step scatters from glass to glass by 0.6 to 1.2 V, depending on the layer, so only the mean of many is a prediction. A state's shares are as the DFT code divides it among the atoms, and another division would give other shares.", "zero_of_the_shifts": "The blank only adds HfO₂ to HfO₂, which should shift nothing, yet its vacuum step lies 0.26 ± 0.05 V from that of the stack with no layer, for an unknown cause. So the zero of these shifts is unsure by about that much, and those from the blank were mostly more negative than the measured ones. This layer's mean shift is negative from the blank and positive from the stack with no layer, so the calculation doesn't show which way it moves a threshold.", "threshold_shift_of_all_cells_V": {"mean": -0.162, "standard_error": 0.073, "cells": 127, "mean_from_the_stack_with_no_layer": 0.098}, "r2SCAN": {"vacuum_step_hafnia_less_silica_eV": -3.087, "slab_gap_eV": 0.433, "highest_filled_state_shares": {"Si": 0.06, "O": 0.94, "Hf": 0.0, "Y": 0.0, "Ge": 0.0}, "lowest_empty_state_shares": {"Si": 0.02, "O": 0.56, "Hf": 0.18, "Y": 0.1, "Ge": 0.14}, "threshold_shift_V": 1.714, "largest_force_left_eV_per_angstrom": 0.091, "dopants": {"Ge": {"effective_coordination_number": 3.93, "oxygen_bond_angstrom": 1.761, "share_of_its_oxygens_on_Si": 0.47, "share_of_its_oxygens_on_Hf": 0.27}, "Y": {"effective_coordination_number": 4.63, "oxygen_bond_angstrom": 2.241, "share_of_its_oxygens_on_Si": 0.33, "share_of_its_oxygens_on_Hf": 0.61}}, "Si_O_Si_bridges": 42, "oxygens_on_one_Si": 12, "O_O_bonds": 0}, "structure_from_the_learned_potentials": {"cell_angstrom": [10.5, 10.5, 29.0], "elements": "Si Si Si O Si O Si O O O O Si Si Si Si O O Si O Si Si O O Si O Si O O Si O O Si O Si O Si Si O Si Si Si O O O O O O O O Si O O O O Si O O O O O O O O O O O O O O O O O O Hf Hf O O O O O O O O O Hf O O O O O O O O Hf O O O Hf O Hf O O Hf O Hf Hf Hf O O O Hf O O Hf Hf O O Hf O O Hf Hf O O O Hf Hf O O Hf Hf O Hf O O O O Hf Hf O O Hf O O Y O O O O Ge Y O O Ge O O O O O O Y Ge O Y O Ge", "tags": "1011110001110111010111011010011010000100011100000101010010010000010101112111121121112221222121112212112211222222221122221121211112112121121212211111111111111111111111", "positions_angstrom": [[2.827, 7.302, 11.231], [4.583, 10.281, 6.082], [6.493, 8.22, 10.516], [7.787, 8.663, 9.725], [5.495, 7.546, 12.905], [8.692, 4.158, 9.919], [7.96, 3.932, 8.468], [3.571, 0.845, 5.324], [2.392, 4.998, 7.586], [2.35, 8.874, 11.332], [5.792, 7.079, 9.588], [10.028, 5.183, 9.92], [2.43, 1.911, 5.841], [5.867, 2.035, 14.615], [3.966, 2.178, 12.286], [2.785, 0.565, 9.727], [4.439, 0.126, 7.685], [1.738, 4.455, 11.895], [9.932, 1.533, 7.34], [1.521, 5.159, 14.551], [9.625, 0.014, 10.871], [4.236, 7.157, 12.016], [4.771, 2.489, 8.863], [2.18, 0.026, 11.122], [5.427, 1.798, 11.616], [3.667, 1.329, 8.487], [2.994, 6.795, 9.713], [2.744, 3.464, 5.413], [8.448, 7.494, 6.639], [7.023, 3.124, 14.689], [4.401, 2.509, 13.884], [3.612, 7.319, 6.369], [1.993, 6.08, 11.947], [7.721, 10.218, 5.9], [0.664, 5.128, 5.72], [2.115, 6.365, 8.418], [6.062, 6.389, 8.108], [3.2, 4.962, 14.499], [2.249, 4.91, 5.961], [8.604, 1.15, 8.194], [9.87, 1.815, 5.737], [3.07, 3.475, 11.763], [10.122, 9.068, 10.265], [9.234, 6.56, 10.368], [9.361, 3.34, 5.399], [0.924, 1.578, 5.272], [7.606, 2.42, 8.009], [9.434, 7.773, 7.917], [8.337, 8.736, 5.598], [9.222, 7.948, 9.517], [4.711, 6.505, 7.247], [3.006, 0.855, 12.295], [7.852, 10.403, 7.513], [8.316, 0.137, 11.913], [9.651, 4.77, 6.143], [9.295, 4.494, 7.715], [0.626, 6.016, 8.989], [6.132, 10.405, 5.555], [3.072, 6.178, 5.313], [0.829, 6.587, 14.58], [4.128, 8.732, 5.783], [7.008, 7.414, 7.333], [8.808, 6.131, 5.808], [6.715, 4.896, 8.097], [2.352, 7.602, 7.379], [0.599, 0.459, 11.464], [8.712, 0.802, 5.157], [1.284, 4.634, 16.087], [2.51, 1.845, 7.468], [9.108, 0.972, 9.691], [6.806, 7.523, 11.981], [0.549, 4.259, 10.827], [8.616, 1.671, 23.77], [2.849, 6.729, 19.702], [8.268, 10.467, 19.784], [0.475, 8.56, 16.427], [4.535, 10.409, 18.222], [8.586, 3.422, 21.815], [9.727, 1.589, 20.146], [1.579, 1.951, 16.658], [0.932, 8.657, 23.843], [4.476, 8.772, 20.18], [4.347, 6.896, 18.362], [1.936, 4.95, 19.735], [4.741, 5.159, 22.299], [8.62, 8.663, 23.779], [8.584, 10.41, 21.823], [5.229, 8.949, 13.653], [5.861, 3.412, 22.003], [3.371, 1.664, 23.781], [8.589, 6.921, 21.814], [4.486, 1.651, 20.103], [0.616, 6.916, 22.014], [3.097, 3.427, 19.82], [4.219, 3.356, 18.084], [9.451, 7.231, 18.051], [3.372, 8.654, 23.77], [7.33, 6.912, 23.396], [1.921, 1.785, 19.646], [9.996, 5.167, 22.301], [7.176, 8.742, 19.69], [9.575, 5.19, 20.17], [7.325, 3.417, 23.396], [3.337, 6.893, 21.821], [8.361, 6.839, 19.676], [3.12, 10.382, 19.694], [9.996, 8.662, 22.312], [3.331, 10.416, 21.825], [3.332, 3.404, 21.816], [3.37, 5.15, 23.776], [9.997, 1.665, 22.308], [0.93, 1.665, 23.838], [0.927, 5.165, 23.833], [7.328, 10.414, 23.404], [5.561, 8.576, 18.464], [5.194, 5.2, 16.352], [0.609, 3.415, 22.017], [2.081, 10.41, 23.413], [6.181, 8.66, 23.827], [0.61, 10.412, 22.03], [8.413, 3.502, 19.682], [5.628, 5.161, 18.428], [6.176, 5.163, 23.825], [9.428, 1.165, 15.931], [8.617, 5.171, 23.766], [0.242, 6.489, 16.539], [5.687, 1.693, 18.298], [6.847, 6.838, 18.009], [1.642, 10.301, 18.093], [2.08, 6.907, 23.406], [0.491, 8.633, 18.575], [1.978, 8.621, 19.978], [4.74, 1.664, 22.305], [9.692, 8.695, 20.196], [6.178, 1.67, 23.828], [7.16, 1.686, 19.779], [7.118, 0.175, 17.712], [4.748, 8.658, 22.303], [0.416, 1.61, 18.35], [5.856, 10.414, 22.019], [3.393, 7.562, 15.248], [2.08, 3.411, 23.404], [5.862, 6.909, 22.005], [4.483, 5.073, 20.143], [3.303, 3.064, 16.039], [5.791, 9.648, 11.016], [7.128, 5.133, 19.812], [3.296, 10.355, 15.254], [5.595, 8.577, 16.366], [4.388, 9.058, 15.197], [8.541, 3.407, 16.156], [9.665, 3.179, 18.087], [8.946, 5.551, 15.988], [8.484, 10.364, 16.613], [6.413, 0.706, 13.819], [6.953, 3.452, 17.885], [5.271, 1.813, 16.144], [5.764, 6.465, 14.131], [1.526, 6.912, 18.111], [8.309, 8.946, 15.701], [1.272, 10.406, 15.784], [6.521, 0.425, 12.048], [1.091, 4.123, 13.379], [7.372, 7.067, 15.896], [9.588, 10.341, 18.142], [4.338, 6.11, 15.178]]}, "structure_after_r2SCAN": {"cell_angstrom": [10.5, 10.5, 29.0], "elements": "Si Si Si O Si O Si O O O O Si Si Si Si O O Si O Si Si O O Si O Si O O Si O O Si O Si O Si Si O Si Si Si O O O O O O O O Si O O O O Si O O O O O O O O O O O O O O O O O O Hf Hf O O O O O O O O O Hf O O O O O O O O Hf O O O Hf O Hf O O Hf O Hf Hf Hf O O O Hf O O Hf Hf O O Hf O O Hf Hf O O O Hf Hf O O Hf Hf O Hf O O O O Hf Hf O O Hf O O Y O O O O Ge Y O O Ge O O O O O O Y Ge O Y O Ge", "tags": "1011110001110111010111011010011010000100011100000101010010010000010101112111121121112221222121112212112211222222221122221121211112112121121212211111111111111111111111", "positions_angstrom": [[2.853, 7.213, 11.232], [4.583, 10.281, 6.082], [6.528, 8.178, 10.522], [7.827, 8.638, 9.757], [5.517, 7.447, 12.89], [8.697, 4.142, 9.918], [7.96, 3.932, 8.468], [3.571, 0.845, 5.324], [2.392, 4.998, 7.586], [2.373, 8.78, 11.36], [5.809, 7.058, 9.597], [10.039, 5.154, 9.899], [2.43, 1.911, 5.841], [5.829, 1.858, 14.576], [4.031, 2.083, 12.182], [2.754, 0.464, 9.672], [4.439, 0.126, 7.685], [1.786, 4.341, 11.815], [9.932, 1.533, 7.34], [1.569, 4.991, 14.474], [9.673, -0.027, 10.852], [4.258, 7.039, 12.02], [4.771, 2.489, 8.863], [2.214, -0.067, 11.076], [5.543, 1.762, 11.618], [3.667, 1.329, 8.487], [3.017, 6.744, 9.71], [2.744, 3.464, 5.413], [8.448, 7.494, 6.639], [6.97, 2.96, 14.699], [4.386, 2.346, 13.84], [3.612, 7.319, 6.369], [2.037, 5.966, 11.944], [7.721, 10.218, 5.9], [0.664, 5.128, 5.72], [2.115, 6.365, 8.418], [6.062, 6.389, 8.108], [3.244, 4.784, 14.462], [2.249, 4.91, 5.961], [8.604, 1.15, 8.194], [9.87, 1.815, 5.737], [3.12, 3.377, 11.695], [10.173, 9.032, 10.237], [9.252, 6.53, 10.375], [9.361, 3.34, 5.399], [0.924, 1.578, 5.272], [7.606, 2.42, 8.009], [9.434, 7.773, 7.917], [8.337, 8.736, 5.598], [9.252, 7.916, 9.516], [4.711, 6.505, 7.247], [3.094, 0.749, 12.219], [7.852, 10.403, 7.513], [8.385, 0.076, 11.926], [9.651, 4.77, 6.143], [9.295, 4.494, 7.715], [0.631, 6.03, 9.0], [6.132, 10.405, 5.555], [3.072, 6.178, 5.313], [0.854, 6.408, 14.529], [4.128, 8.732, 5.783], [7.008, 7.414, 7.333], [8.808, 6.131, 5.808], [6.715, 4.896, 8.097], [2.352, 7.602, 7.379], [0.645, 0.388, 11.468], [8.712, 0.802, 5.157], [1.3, 4.437, 16.003], [2.51, 1.845, 7.468], [9.117, 0.93, 9.69], [6.835, 7.468, 11.986], [0.577, 4.199, 10.764], [8.447, 1.448, 23.72], [2.741, 6.534, 19.66], [8.146, 10.277, 19.72], [0.417, 8.34, 16.383], [4.446, 10.193, 18.208], [8.417, 3.198, 21.766], [9.596, 1.36, 20.087], [1.498, 1.724, 16.598], [0.762, 8.434, 23.793], [4.315, 8.527, 20.137], [4.247, 6.66, 18.316], [1.818, 4.759, 19.737], [4.571, 4.936, 22.25], [8.45, 8.44, 23.729], [8.414, 10.187, 21.774], [5.189, 8.816, 13.676], [5.691, 3.189, 21.953], [3.201, 1.44, 23.732], [8.42, 6.698, 21.764], [4.334, 1.451, 20.059], [0.447, 6.692, 21.964], [2.973, 3.229, 19.753], [4.116, 3.165, 18.004], [9.36, 7.001, 17.972], [3.202, 8.431, 23.72], [7.161, 6.689, 23.346], [1.786, 1.595, 19.569], [9.827, 4.944, 22.251], [7.05, 8.561, 19.643], [9.449, 4.974, 20.12], [7.155, 3.194, 23.346], [3.168, 6.669, 21.772], [8.263, 6.633, 19.611], [2.987, 10.184, 19.633], [9.827, 8.439, 22.263], [3.161, 10.193, 21.775], [3.162, 3.18, 21.766], [3.2, 4.927, 23.726], [9.827, 1.441, 22.258], [0.76, 1.442, 23.788], [0.757, 4.942, 23.784], [7.158, 10.191, 23.354], [5.442, 8.335, 18.443], [5.288, 5.069, 16.308], [0.439, 3.191, 21.967], [1.912, 10.187, 23.363], [6.011, 8.437, 23.778], [0.44, 10.189, 21.98], [8.284, 3.287, 19.621], [5.539, 4.941, 18.386], [6.006, 4.94, 23.775], [9.386, 1.008, 15.939], [8.447, 4.948, 23.717], [0.227, 6.276, 16.458], [5.582, 1.495, 18.243], [6.768, 6.634, 18.012], [1.535, 10.082, 18.057], [1.91, 6.683, 23.357], [0.378, 8.409, 18.524], [1.839, 8.414, 19.945], [4.57, 1.441, 22.256], [9.558, 8.458, 20.143], [6.008, 1.446, 23.779], [7.012, 1.472, 19.768], [7.061, 0.062, 17.662], [4.578, 8.435, 22.253], [0.298, 1.393, 18.263], [5.686, 10.19, 21.969], [3.416, 7.352, 15.3], [1.911, 3.187, 23.355], [5.693, 6.686, 21.955], [4.365, 4.843, 20.099], [3.225, 2.811, 15.925], [5.825, 9.587, 11.046], [7.01, 4.926, 19.79], [3.23, 10.152, 15.293], [5.578, 8.433, 16.381], [4.356, 8.878, 15.206], [8.514, 3.243, 16.082], [9.574, 2.984, 18.051], [8.934, 5.366, 15.904], [8.398, 10.202, 16.55], [6.432, 0.551, 13.804], [6.875, 3.244, 17.881], [5.215, 1.612, 16.102], [5.8, 6.346, 14.103], [1.441, 6.695, 18.076], [8.252, 8.787, 15.64], [1.184, 10.181, 15.701], [6.6, 0.366, 12.019], [1.155, 3.957, 13.306], [7.356, 6.884, 15.901], [9.485, 10.109, 18.09], [4.387, 5.924, 15.123]]}, "run_times": ["melt and quench of 2 cells with the learned potential PET-MAD, 64 runs (166 atoms): 2,985 to 5,822 s each on 4 vCPUs (AMD EPYC, Intel Xeon).", "r²SCAN relaxation, 128 runs (166 atoms): 103 to 894 s each on 16 vCPUs (AMD EPYC, Intel Xeon).", "HSE06 single point, 4 runs (166 atoms): 470 to 863 s each on 16 vCPUs (AMD EPYC, Intel Xeon)."]}